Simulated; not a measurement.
{"formula": "Li10B14O25Br2", "space_group": "F23", "property": "refractive index and optical absorption", "method": {"name": "r²SCAN by independent particles, moved to HSE06's gap, without excitons, local fields, phonons or spin–orbit coupling", "program": "dft", "known_error": "In our tests on 54 crystals with direct gaps over 1.2 eV, it missed the refractive index measured below the gap by 3% on average, while Abbe numbers were about a quarter too high, and absorption near the edge was often only half the measured."}, "notes": ["The onsets share the error of HSE06's gap. In our tests on 19 crystals other than halides to which it gave over 6 eV, HSE06 missed the measured gap, mostly an edge of absorption, by 0.65 eV on average, and was usually too narrow.", "The remaining notes are on the crystal's structure and ground state.", "The gap in r²SCAN is typically 20 to 30% too narrow, by our tests."], "caution": "Some of these results are doubtful; see the notes after them.", "values": {"refractive_index_at_long_wavelengths": 1.65, "electronic_permittivity": 2.72, "refractive_index_at_589_nm": 1.66, "abbe_number": 82, "onset_of_direct_absorption_at_1_per_μm_eV": 8.09, "onset_above_band_gap_eV": 0.2, "onset_of_direct_absorption_at_10_per_μm_eV": 9.36, "direct_absorption_at_589_nm_per_μm": 0, "efficiency_of_an_ideal_solar_cell_0.5_μm_thick_by_direct_absorption_percent": 0.0}, "structure": {"cell": {"a": 12.153}, "sites": [["Li", "16e", 0.119, 0.119, 0.119], ["Li", "24f", 0.2876, 0, 0], ["B", "16e", 0.3311, 0.3311, 0.3311], ["B", "16e", 0.8504, 0.8504, 0.8504], ["B", "24g", 0.5008, 0.25, 0.25], ["O", "4c", 0.25, 0.25, 0.25], ["O", "48h", 0.0678, 0.1516, 0.7723], ["O", "48h", 0.0703, 0.2313, 0.347], ["Br", "4a", 0, 0, 0], ["Br", "4b", 0.5, 0.5, 0.5]], "relaxed_in": "r²SCAN", "starting_structure": "a guess, made by putting other elements into another crystal's structure, and relaxing or resizing it with learned potentials"}, "ground_state": {"method": "r²SCAN", "program": "dft", "energy_above_hull_meV_per_atom": 0, "magnetic_order": "none"}, "notes_on_the_results": {"notes": ["Every transition is moved up by 1.01 eV, which makes the least direct gap 7.92 eV, as in HSE06. The band gap in HSE06 is 7.89 eV, and without phonons nothing is absorbed between the two.", "The transition across r²SCAN's least direct gap, at Γ, is weak: its Kane energy 2|p|²/m is 0.19 eV, as a mean over polarisations. That is summed over the 3 transitions within about 0.03 eV of the lowest. The first transition at that point whose mean Kane energy is 1 eV or more lies 0.93 eV higher.", "Up to 15 eV, the mean ε₂, smoothed by 0.1 eV, has peaks of 3.9 at 10.5 eV and 4.5 at 11.9 eV.", "Spin–orbit coupling, which is left out, narrows the band gap by 0.06 eV, and may move the onsets by as much."]}, "run_times": {"this_property": ["HSE06 single point with band energies (51 atoms, 16 k-points, bands at 1 k-point): 45 s on 16 vCPUs (Intel Xeon).", "r²SCAN single point with independent-particle optics (51 atoms, 4×4×4 k-mesh, 246 bands, k·p interpolation between the k-points): 2.9 min on 4 vCPUs (Intel Xeon).", "r²SCAN single point with independent-particle optics (51 atoms, 4×4×4 k-mesh, 1 k-point for the optics, 91 empty bands): 19 s on 16 vCPUs (Intel Xeon).", "Together these used 29 vCPU-minutes."]}}